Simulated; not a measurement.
{"formula": "Y3FeAg", "space_group": "P2_1/m", "property": "magnetic moments under pressure", "method": {"name": "r²SCAN, from cells of slightly less and more volume with the shape and atoms relaxed, at 0 K", "program": "dft", "known_error": "In our tests of r²SCAN on three strongly magnetic metals, the net moment's fall with pressure was within 12% of the measured one in two of them, but three times too small in YFe₂, and in 29 crystals whose d ln m/d ln V was 1 or more, another meta-GGA found no magnetic order in half, and typically differed by a factor of two in the rest."}, "notes": ["The remaining notes are on the crystal's structure and ground state.", "r²SCAN puts the magnetic metals Cr, Fe and Co too low in energy beside many of their compounds, so one that has been made can seem unstable, most of all where that element is among its competing phases.", "r²SCAN can give a metal moments that are too large, or that the real one lacks, and can choose the wrong order."], "caution": "The crystal's structure or ground state is in some doubt; see the notes after the results.", "structure": {"cell": {"a": 8.472, "b": 3.701, "c": 8.568, "beta": 109.3}, "sites": [["Y", "2e", 0.0603, 0.25, 0.1881], ["Y", "2e", 0.5905, 0.25, 0.8393], ["Y", "2e", 0.7722, 0.25, 0.4329], ["Fe", "2e", 0.4159, 0.25, 0.4319], ["Ag", "2e", 0.2277, 0.25, 0.8596]], "relaxed_in": "r²SCAN", "starting_structure": "a calculated one from the Alexandria database"}, "values": {"log_moment_slope_with_log_volume": 0.74, "hydrostatic_bulk_modulus_GPa": 56.5}, "ground_state": {"method": "r²SCAN", "program": "dft", "energy_above_hull_meV_per_atom": 61, "magnetic_order": "antiferromagnetic"}, "notes_on_the_results": {"notes": ["With 2% less and more volume (steps of 0.02 in ln V), and the shape and atoms relaxed, in the same magnetic order, the pressure changes by +1.17 and −1.09 GPa, which is a bulk modulus of 56.5 GPa. Each 1% of volume changes a by 0.34%, b by 0.37% and c by 0.28%, and the angles too.", "The integral of the spin density's size, which is 0.90 μB per atom, changes by −1.55% when squeezed and by +1.43% when stretched, so d ln m/d ln V is 0.74.", "The remaining notes are on the crystal's structure and ground state.", "Against the structure on which the magnetic orders were first compared, the lowest one's relaxation strains the crystal by up to 1.7% and shifts atoms by up to 0.09 Å."]}, "run_times": {"this_property": ["r²SCAN relaxation in a fixed cell, 9 runs (20 atoms, 195 k-points, spin-polarised): from 1.7 min (2 steps) to 4.5 min (4 steps) on 16 vCPUs, summing to 28 min."]}}